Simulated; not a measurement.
{"series": "A molecule breaks one of a surface atom's bonds (the proton's relay: none; the surface: amorphous SiO₂ with 4.1 OH per nm²; the site: 2; the bond: to *O (a back bond); the atom's end groups: F(OH); the atom's bonds to the solid: 2)", "what_changes": "the etchant", "about": "These values are gathered from the members' own records, and the series may have further members that aren't given here. A pair of members is compared in the methods that have both. The methods disagree on it if two put it in opposite orders, each by more than any stated margin, and it's otherwise too close to tell if one is within that margin. Signs are counted likewise. A percentage is null where the mean size is within the margin. Agreement between methods doesn't show that they're right.", "quantities": [{"quantity": "the barrier from the lowest earlier minimum on the surface to the saddle, in eV", "methods_and_checks": ["Plane-wave PAW DFT on slabs in the DFT code, with no zero-point terms. A learned potential proposed the structures, r²SCAN+rVV10 converged them, and any other method is a single point on those. Where 17 saddles from the same search were set against experiments, mostly for small molecules on silicon and metals, r²SCAN+rVV10's energy from the gas was off by 0.38 eV on average (70% of their mean size), and too low in 16. Against seven measured activation energies of eliminations from silanes, halodisilanes and germanes in the gas, r²SCAN+rVV10 with zero-point terms was off by 0.18 eV on average (8%), and missed our mark on the changes between like reactions (0.28 eV off, or about 100% of their mean size). On those molecules ωB97M-V (7%) and CCSD(T) (5%) met our marks. The highest step of one atom's removal didn't predict the measured activation energies of eight whole etches of Si and SiO₂, and missed our mark. Three of those, all by halogens or their atoms, had a stage for which no path to a stable product was found, and the other five were off by 0.8 eV on average (about 80%). RPBE has no dispersion term, so can put a state that dispersion binds, as it does a large adsorbed molecule, far too high. The methods' agreement is therefore also counted without it. A value “on a cluster” is a hybrid's on the slab, corrected to the named method on a cluster that is cut from it, and so isn't independent of that hybrid's."], "members": [{"member": "HCl", "note": "Its own record lists a doubt.", "r²SCAN+rVV10": 1.32, "CCSD(T) on a cluster": 1.44, "HSE06-D3(BJ)": 1.37, "rev-vdW-DF2": 1.37, "RPBE": 1.68, "ωB97M-V": 1.31}, {"member": "HF", "note": "Its own record lists a doubt.", "r²SCAN+rVV10": 1.1, "CCSD(T) on a cluster": 1.27, "HSE06-D3(BJ)": 1.19, "rev-vdW-DF2": 1.09, "RPBE": 1.18, "ωB97M-V": 1.16}, {"member": "H₂O", "note": "Its own record lists a doubt.", "r²SCAN+rVV10": 1.42, "CCSD(T) on a cluster": 1.57, "HSE06-D3(BJ)": 1.48, "rev-vdW-DF2": 1.41, "RPBE": 1.59, "ωB97M-V": 1.5}], "agreement": {"margin": 0.03, "all methods but CCSD(T) on a cluster and RPBE": {"on_each_member's_sign": {"agree": 3, "disagree": 0}, "on_each_pair's_order": {"agree": 3, "disagree": 0}}, "all methods": {"on_each_member's_sign": {"agree": 3, "disagree": 0}, "on_each_pair's_order": {"agree": 2, "disagree": 1}}, "HSE06-D3(BJ) against r²SCAN+rVV10": {"on_each_member's_sign": {"agree": 3, "disagree": 0}, "on_each_pair's_order": {"agree": 3, "disagree": 0}, "mean_difference": 0.0667, "mean_absolute_difference_as_percent_of_the_mean_size": 5.2, "mean_absolute_difference_in_changes_between_members_as_percent_of_their_mean_size": 12.5}, "rev-vdW-DF2 against r²SCAN+rVV10": {"on_each_member's_sign": {"agree": 3, "disagree": 0}, "on_each_pair's_order": {"agree": 3, "disagree": 0}, "mean_difference": 0.01, "mean_absolute_difference_as_percent_of_the_mean_size": 1.8, "mean_absolute_difference_in_changes_between_members_as_percent_of_their_mean_size": 18.8}, "ωB97M-V against r²SCAN+rVV10": {"on_each_member's_sign": {"agree": 3, "disagree": 0}, "on_each_pair's_order": {"agree": 3, "disagree": 0}, "mean_difference": 0.0433, "mean_absolute_difference_as_percent_of_the_mean_size": 3.9, "mean_absolute_difference_in_changes_between_members_as_percent_of_their_mean_size": 28.1}, "CCSD(T) on a cluster against r²SCAN+rVV10": {"on_each_member's_sign": {"agree": 3, "disagree": 0}, "on_each_pair's_order": {"agree": 3, "disagree": 0}, "mean_difference": 0.147, "mean_absolute_difference_as_percent_of_the_mean_size": 11.5, "mean_absolute_difference_in_changes_between_members_as_percent_of_their_mean_size": 15.6}, "RPBE against r²SCAN+rVV10": {"on_each_member's_sign": {"agree": 3, "disagree": 0}, "on_each_pair's_order": {"agree": 2, "disagree": 1}, "mean_difference": 0.203, "mean_absolute_difference_as_percent_of_the_mean_size": 15.9, "mean_absolute_difference_in_changes_between_members_as_percent_of_their_mean_size": 87.5}}}, {"quantity": "the largest rise on the whole way from the reactants to the products, any desorption included, in eV", "methods_and_checks": ["Plane-wave PAW DFT on slabs in the DFT code, with no zero-point terms. A learned potential proposed the structures, r²SCAN+rVV10 converged them, and any other method is a single point on those. Where 17 saddles from the same search were set against experiments, mostly for small molecules on silicon and metals, r²SCAN+rVV10's energy from the gas was off by 0.38 eV on average (70% of their mean size), and too low in 16. Against seven measured activation energies of eliminations from silanes, halodisilanes and germanes in the gas, r²SCAN+rVV10 with zero-point terms was off by 0.18 eV on average (8%), and missed our mark on the changes between like reactions (0.28 eV off, or about 100% of their mean size). On those molecules ωB97M-V (7%) and CCSD(T) (5%) met our marks. The highest step of one atom's removal didn't predict the measured activation energies of eight whole etches of Si and SiO₂, and missed our mark. Three of those, all by halogens or their atoms, had a stage for which no path to a stable product was found, and the other five were off by 0.8 eV on average (about 80%). RPBE has no dispersion term, so can put a state that dispersion binds, as it does a large adsorbed molecule, far too high. The methods' agreement is therefore also counted without it. A value “on a cluster” is a hybrid's on the slab, corrected to the named method on a cluster that is cut from it, and so isn't independent of that hybrid's."], "members": [{"member": "HCl", "note": "Its own record lists a doubt.", "r²SCAN+rVV10": 1.32, "CCSD(T) on a cluster": 1.44, "HSE06-D3(BJ)": 1.37, "rev-vdW-DF2": 1.37, "RPBE": 1.68, "ωB97M-V": 1.31}, {"member": "HF", "note": "Its own record lists a doubt.", "r²SCAN+rVV10": 1.1, "CCSD(T) on a cluster": 1.27, "HSE06-D3(BJ)": 1.19, "rev-vdW-DF2": 1.09, "RPBE": 1.18, "ωB97M-V": 1.16}, {"member": "H₂O", "note": "Its own record lists a doubt.", "r²SCAN+rVV10": 1.42, "CCSD(T) on a cluster": 1.57, "HSE06-D3(BJ)": 1.48, "rev-vdW-DF2": 1.41, "RPBE": 1.59, "ωB97M-V": 1.5}], "agreement": {"margin": 0.03, "all methods but CCSD(T) on a cluster and RPBE": {"on_each_member's_sign": {"agree": 3, "disagree": 0}, "on_each_pair's_order": {"agree": 3, "disagree": 0}}, "all methods": {"on_each_member's_sign": {"agree": 3, "disagree": 0}, "on_each_pair's_order": {"agree": 2, "disagree": 1}}, "HSE06-D3(BJ) against r²SCAN+rVV10": {"on_each_member's_sign": {"agree": 3, "disagree": 0}, "on_each_pair's_order": {"agree": 3, "disagree": 0}, "mean_difference": 0.0667, "mean_absolute_difference_as_percent_of_the_mean_size": 5.2, "mean_absolute_difference_in_changes_between_members_as_percent_of_their_mean_size": 12.5}, "rev-vdW-DF2 against r²SCAN+rVV10": {"on_each_member's_sign": {"agree": 3, "disagree": 0}, "on_each_pair's_order": {"agree": 3, "disagree": 0}, "mean_difference": 0.01, "mean_absolute_difference_as_percent_of_the_mean_size": 1.8, "mean_absolute_difference_in_changes_between_members_as_percent_of_their_mean_size": 18.8}, "ωB97M-V against r²SCAN+rVV10": {"on_each_member's_sign": {"agree": 3, "disagree": 0}, "on_each_pair's_order": {"agree": 3, "disagree": 0}, "mean_difference": 0.0433, "mean_absolute_difference_as_percent_of_the_mean_size": 3.9, "mean_absolute_difference_in_changes_between_members_as_percent_of_their_mean_size": 28.1}, "CCSD(T) on a cluster against r²SCAN+rVV10": {"on_each_member's_sign": {"agree": 3, "disagree": 0}, "on_each_pair's_order": {"agree": 3, "disagree": 0}, "mean_difference": 0.147, "mean_absolute_difference_as_percent_of_the_mean_size": 11.5, "mean_absolute_difference_in_changes_between_members_as_percent_of_their_mean_size": 15.6}, "RPBE against r²SCAN+rVV10": {"on_each_member's_sign": {"agree": 3, "disagree": 0}, "on_each_pair's_order": {"agree": 2, "disagree": 1}, "mean_difference": 0.203, "mean_absolute_difference_as_percent_of_the_mean_size": 15.9, "mean_absolute_difference_in_changes_between_members_as_percent_of_their_mean_size": 87.5}}}, {"quantity": "the saddle's energy from the gas, in eV", "methods_and_checks": ["Plane-wave PAW DFT on slabs in the DFT code, with no zero-point terms. A learned potential proposed the structures, r²SCAN+rVV10 converged them, and any other method is a single point on those. Where 17 saddles from the same search were set against experiments, mostly for small molecules on silicon and metals, r²SCAN+rVV10's energy from the gas was off by 0.38 eV on average (70% of their mean size), and too low in 16. Against seven measured activation energies of eliminations from silanes, halodisilanes and germanes in the gas, r²SCAN+rVV10 with zero-point terms was off by 0.18 eV on average (8%), and missed our mark on the changes between like reactions (0.28 eV off, or about 100% of their mean size). On those molecules ωB97M-V (7%) and CCSD(T) (5%) met our marks. The highest step of one atom's removal didn't predict the measured activation energies of eight whole etches of Si and SiO₂, and missed our mark. Three of those, all by halogens or their atoms, had a stage for which no path to a stable product was found, and the other five were off by 0.8 eV on average (about 80%). RPBE has no dispersion term, so can put a state that dispersion binds, as it does a large adsorbed molecule, far too high. The methods' agreement is therefore also counted without it. A value “on a cluster” is a hybrid's on the slab, corrected to the named method on a cluster that is cut from it, and so isn't independent of that hybrid's."], "members": [{"member": "HCl", "note": "Its own record lists a doubt.", "r²SCAN+rVV10": 0.8, "CCSD(T) on a cluster": 1.03, "HSE06-D3(BJ)": 0.87, "rev-vdW-DF2": 0.9, "RPBE": 1.53, "ωB97M-V": 0.89}, {"member": "HF", "note": "Its own record lists a doubt.", "r²SCAN+rVV10": 0.31, "CCSD(T) on a cluster": 0.58, "HSE06-D3(BJ)": 0.53, "rev-vdW-DF2": 0.41, "RPBE": 0.89, "ωB97M-V": 0.44}, {"member": "H₂O", "note": "Its own record lists a doubt.", "r²SCAN+rVV10": 0.6, "CCSD(T) on a cluster": 0.83, "HSE06-D3(BJ)": 0.76, "rev-vdW-DF2": 0.69, "RPBE": 1.3, "ωB97M-V": 0.73}], "agreement": {"margin": 0.03, "all methods but CCSD(T) on a cluster and RPBE": {"on_each_member's_sign": {"agree": 3, "disagree": 0}, "on_each_pair's_order": {"agree": 3, "disagree": 0}}, "all methods": {"on_each_member's_sign": {"agree": 3, "disagree": 0}, "on_each_pair's_order": {"agree": 3, "disagree": 0}}, "HSE06-D3(BJ) against r²SCAN+rVV10": {"on_each_member's_sign": {"agree": 3, "disagree": 0}, "on_each_pair's_order": {"agree": 3, "disagree": 0}, "mean_difference": 0.15, "mean_absolute_difference_as_percent_of_the_mean_size": 26.3, "mean_absolute_difference_in_changes_between_members_as_percent_of_their_mean_size": 30.6}, "rev-vdW-DF2 against r²SCAN+rVV10": {"on_each_member's_sign": {"agree": 3, "disagree": 0}, "on_each_pair's_order": {"agree": 3, "disagree": 0}, "mean_difference": 0.0967, "mean_absolute_difference_as_percent_of_the_mean_size": 17.0, "mean_absolute_difference_in_changes_between_members_as_percent_of_their_mean_size": 2.0}, "ωB97M-V against r²SCAN+rVV10": {"on_each_member's_sign": {"agree": 3, "disagree": 0}, "on_each_pair's_order": {"agree": 3, "disagree": 0}, "mean_difference": 0.117, "mean_absolute_difference_as_percent_of_the_mean_size": 20.5, "mean_absolute_difference_in_changes_between_members_as_percent_of_their_mean_size": 8.2}, "CCSD(T) on a cluster against r²SCAN+rVV10": {"on_each_member's_sign": {"agree": 3, "disagree": 0}, "on_each_pair's_order": {"agree": 3, "disagree": 0}, "mean_difference": 0.243, "mean_absolute_difference_as_percent_of_the_mean_size": 42.7, "mean_absolute_difference_in_changes_between_members_as_percent_of_their_mean_size": 8.2}, "RPBE against r²SCAN+rVV10": {"on_each_member's_sign": {"agree": 3, "disagree": 0}, "on_each_pair's_order": {"agree": 3, "disagree": 0}, "mean_difference": 0.67, "mean_absolute_difference_as_percent_of_the_mean_size": 117.5, "mean_absolute_difference_in_changes_between_members_as_percent_of_their_mean_size": 30.6}}}, {"quantity": "the adsorption energy, in eV", "methods_and_checks": ["Plane-wave PAW DFT on slabs in the DFT code, with no zero-point terms. A learned potential proposed the structures, r²SCAN+rVV10 converged them, and any other method is a single point on those. Where 17 saddles from the same search were set against experiments, mostly for small molecules on silicon and metals, r²SCAN+rVV10's energy from the gas was off by 0.38 eV on average (70% of their mean size), and too low in 16. Against seven measured activation energies of eliminations from silanes, halodisilanes and germanes in the gas, r²SCAN+rVV10 with zero-point terms was off by 0.18 eV on average (8%), and missed our mark on the changes between like reactions (0.28 eV off, or about 100% of their mean size). On those molecules ωB97M-V (7%) and CCSD(T) (5%) met our marks. The highest step of one atom's removal didn't predict the measured activation energies of eight whole etches of Si and SiO₂, and missed our mark. Three of those, all by halogens or their atoms, had a stage for which no path to a stable product was found, and the other five were off by 0.8 eV on average (about 80%). RPBE has no dispersion term, so can put a state that dispersion binds, as it does a large adsorbed molecule, far too high. The methods' agreement is therefore also counted without it. A value “on a cluster” is a hybrid's on the slab, corrected to the named method on a cluster that is cut from it, and so isn't independent of that hybrid's."], "members": [{"member": "HCl", "note": "Its own record lists a doubt.", "r²SCAN+rVV10": -0.51, "CCSD(T) on a cluster": -0.41, "HSE06-D3(BJ)": -0.49, "rev-vdW-DF2": -0.47, "RPBE": -0.15, "ωB97M-V": -0.42}, {"member": "HF", "note": "Its own record lists a doubt.", "r²SCAN+rVV10": -0.79, "CCSD(T) on a cluster": -0.69, "HSE06-D3(BJ)": -0.66, "rev-vdW-DF2": -0.68, "RPBE": -0.29, "ωB97M-V": -0.72}, {"member": "H₂O", "note": "Its own record lists a doubt.", "CCSD(T) on a cluster": -0.75, "HSE06-D3(BJ)": -0.72, "rev-vdW-DF2": -0.73, "RPBE": -0.29, "ωB97M-V": -0.77}]}, {"quantity": "the reaction energy, in eV"}]}